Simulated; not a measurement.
{"formula": "Y2Ni4AuAs3", "space_group": "P-4m2", "property": "electric field gradients and quadrupole couplings", "method": {"name": "r²SCAN", "program": "our DFT code", "known_error": "These runs use's own PAW data, which differ from the ground state's."}, "notes": ["The gradients are for atoms at rest. Vzz is the tensor's principal value of largest size. A coupling is the size of eQVzz/h, for the isotope's tabulated quadrupole moment Q (Stone, IAEA, INDC(NDS)-0833, 2021). A site's number counts its element's sites in the structure's order.", "Spin–orbit coupling is left out, which can move the gradients at and beside Au. In our tests it moved some heavy elements' by next to nothing, and Bi's in Bi₂Se₃ by over half."], "caution": "Some of these results are doubtful; see the notes after them.", "structure": {"cell": {"a": 4.069, "c": 9.76}, "sites": [["Y", "2g", 0, 0.5, 0.242], ["Ni", "1a", 0, 0, 0], ["Ni", "1b", 0.5, 0.5, 0], ["Ni", "2g", 0, 0.5, 0.641], ["Au", "1c", 0.5, 0.5, 0.5], ["As", "1d", 0, 0, 0.5], ["As", "2g", 0, 0.5, 0.8721]], "relaxed_in": "r²SCAN", "starting_structure": "a calculated one from the Alexandria database"}, "values": {"sites": {"Y": {"Vzz_1e21_V_per_m2": -2.11, "asymmetry": 0.16}, "Ni1": {"Vzz_1e21_V_per_m2": 0.99, "asymmetry": 0.0, "isotope": "61Ni", "quadrupole_coupling_size_MHz": 3.89, "highest_NQR_line_MHz": 1.94}, "Ni2": {"Vzz_1e21_V_per_m2": 1.02, "asymmetry": 0.0, "isotope": "61Ni", "quadrupole_coupling_size_MHz": 3.99, "highest_NQR_line_MHz": 1.99}, "Ni3": {"Vzz_1e21_V_per_m2": 2.17, "asymmetry": 0.13, "isotope": "61Ni", "quadrupole_coupling_size_MHz": 8.49, "highest_NQR_line_MHz": 4.26}, "Au": {"Vzz_1e21_V_per_m2": -5.62, "asymmetry": 0.0, "Vzz_axis": "along c", "isotope": "197Au", "quadrupole_coupling_size_MHz": 74.4, "highest_NQR_line_MHz": 37.2}, "As1": {"Vzz_1e21_V_per_m2": -6.55, "asymmetry": 0.0, "isotope": "75As", "quadrupole_coupling_size_MHz": 49.3, "highest_NQR_line_MHz": 24.6}, "As2": {"Vzz_1e21_V_per_m2": 1.06, "asymmetry": 0.9, "isotope": "75As", "quadrupole_coupling_size_MHz": 7.94, "highest_NQR_line_MHz": 4.48}}}, "ground_state": {"method": "r²SCAN", "program": "our DFT code", "energy_above_hull_meV_per_atom": 87, "magnetic_order": "none"}, "notes_on_the_results": {"notes": ["By Löwdin's projections in our DFT code, Au's d orbitals hold 9.65 electrons, and dxy + dx²−y² − (dxz + dyz)/2 − dz² is +0.02, with z along the axis of Vzz. These counts move charge from anions to cations, so they compare only between sites with like neighbours, and to about 0.03 electron. A positive imbalance makes Vzz more positive, but uneven p orbitals, which aren't counted, often outweigh it.", "The gradient at Au is less sure than the known error says. Those of linear gold(I) were 11 to 38% too small, and those of square-planar gold(III) up to 1.9 mm/s off, most of all where the measured one is near zero.", "The gradient at Ni1, Ni2 and Ni3 is less sure than the known error says. In our repeats of gradients over 0.3 × 10²¹ V/m² that passed our other checks, our DFT code's and VASP's sizes differed by over a quarter at 17 of 48 sites of Ni, against 4% of the sites of most other elements.", "At Y, Ni1, Ni2, Ni3, As1 and As2, a coarser mesh of k-points may change the gradient by up to a quarter, or by 0.04 × 10²¹ V/m² where it is small.", "Where the asymmetry is near 1, Vzz's sign and axis say little."]}, "run_times": {"this_property": ["Our DFT code, r²SCAN single point with electric field gradients (10 atoms, 2,352 k-points): 4.6 min on 4 vCPUs (Intel Xeon).", "Our DFT code, r²SCAN single point with electric field gradients on a coarser k-mesh as a check (10 atoms, 1,152 k-points): 86 s on 4 vCPUs (Intel Xeon).", "Our DFT code, r²SCAN single point (10 atoms, 576 k-points): 42 s on 4 vCPUs (Intel Xeon).", "Together these used 27 vCPU-minutes."]}}